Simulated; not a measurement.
{"material": "amorphous Zn₀.₈Si₀.₂O₁.₂ on GaN", "family": "amorphous insulators on GaN and silicon carbide", "design": {"channel": "GaN", "host": "Zn", "guest": "Si", "share": 0.2, "nitrogen": 0}, "what": "one cell of amorphous Zn₀.₈Si₀.₂O₁.₂", "formula": "Zn48O72Si12", "method": "Quenched from the melt with the learned potential PET-MAD, which also gave the vibrations, and relaxed with its cell in r²SCAN (our DFT code). The gap with vibrations is from one snapshot, so its difference from the gap at rest is noisy. A gap is at Γ. It passes over one filled level for every 20 anions, and up to as many empty ones that are spread over fewer than ten atoms. The optical permittivity is from r²SCAN in VASP.", "check_against_measurements": {"summary": "Barriers for holes were compared with 18 photoemission values from three groups, mostly of simple oxides on GaN. A change of insulator within one group's values was 0.63 eV off, against 1.03 eV for predicting no change, but among the metal oxides alone it was hardly better than predicting no change. Barriers for electrons failed the same check (1.6 eV off, no better than no change), and oxynitrides, the interface's own dipole and the other properties are unchecked.", "properties": {"barrier for holes": {"bar": "missed, with an error in a change of 0.63 eV, where 0.5 was allowed and predicting no change gives 1.03", "least_change_taken_as_resolved": "0.65 eV"}}, "failed": {"barrier for electrons": "an error in a change of 1.63 eV, against a bar of 0.50 and 1.60 for predicting no change"}}, "known_limit": "Against 12 measured cases on GaN and SiC, ten of this method's conduction edges were within about 0.8 eV, as often high as low. MgO's was about 3 eV too low, and that of an oxide of Al and Ti 1.5 eV too high. So a change in the barrier for electrons between insulators was no better than predicting none.", "caveats": ["By our own rule, a cell is partly crystallised if its cations' strongest Bragg peak is over half a perfect crystal's. Glassy ones have 0.15 to 0.4 of it, and some lie between.", "The hybrid's gaps of these glasses can miss those of real films by about 2 eV either way. Silica's is 9.9 eV against a measured 8.9 (Afanas'ev and Stesmans, 2000), and MgO's barriers on GaN are 2.3 eV for holes and 0.1 for electrons, against a measured 1.2 and 2.8 (Supardan and colleagues, 2019)."], "quench_ps": 14.7, "partly_crystallised": false, "density_g_cm3": 4.446, "optical_permittivity_zz": 3.278, "gap_ev": {"r2scan": 2.059, "hse06": 3.311, "dielectric_dependent_pbe0": 4.594, "dielectric_dependent_pbe0_with_vibrations": 4.391}, "cations": {"Si": {"anions_around": 4.0, "median_bond_angstrom": 1.629}, "Zn": {"anions_around": 3.896, "median_bond_angstrom": 1.977}}, "largest_force_left_ev_angstrom": 0.035, "structure_from_learned_potential": {"lattice_angstrom": [[12.006, 0.0, 0.0], [0.0, 12.006, 0.0], [0.0, 0.0, 12.006]], "sites_fractional": [["Zn", 0.1185, 0.0069, 0.7358], ["O", 0.4582, 0.1521, 0.6235], ["Zn", 0.4654, 0.7865, 0.9237], ["Zn", 0.4165, 0.9737, 0.1248], ["O", 0.2542, 0.499, 0.2744], ["O", 0.6018, 0.4966, 0.762], ["Si", 0.0957, 0.5449, 0.4945], ["O", 0.8781, 0.7895, 0.5398], ["O", 0.8676, 0.8003, 0.317], ["O", 0.882, 0.2346, 0.6254], ["Zn", 0.2819, 0.5766, 0.9209], ["Zn", 0.8599, 0.655, 0.2443], ["Zn", 0.4056, 0.4068, 0.5134], ["O", 0.6726, 0.1782, 0.5675], ["O", 0.9433, 0.0287, 0.9813], ["O", 0.6157, 0.2686, 0.8239], ["Zn", 0.3246, 0.8223, 0.2877], ["Zn", 0.6112, 0.1555, 0.9478], ["O", 0.4963, 0.1117, 0.0536], ["O", 0.9846, 0.9599, 0.2026], ["Zn", 0.9978, 0.2211, 0.2969], ["Zn", 0.8391, 0.9435, 0.2615], ["Zn", 0.9096, 0.4058, 0.6297], ["O", 0.7445, 0.6405, 0.9327], ["Zn", 0.3866, 0.0363, 0.8705], ["Zn", 0.2196, 0.2197, 0.8304], ["Zn", 0.4755, 0.2607, 0.7463], ["O", 0.1215, 0.898, 0.446], ["O", 0.6711, 0.6878, 0.6746], ["O", 0.4782, 0.8655, 0.2351], ["Zn", 0.6271, 0.4093, 0.1937], ["Zn", 0.5731, 0.9682, 0.3166], ["O", 0.6666, 0.5155, 0.5391], ["O", 0.0809, 0.0731, 0.5873], ["Zn", 0.7382, 0.7566, 0.8076], ["O", 0.3248, 0.2796, 0.4427], ["O", 0.5993, 0.9812, 0.6375], ["O", 0.9915, 0.6008, 0.1734], ["O", 0.25, 0.9109, 0.181], ["Zn", 0.9976, 0.7969, 0.4283], ["O", 0.4534, 0.6057, 0.5997], ["O", 0.012, 0.5545, 0.603], ["O", 0.8058, 0.3801, 0.9178], ["O", 0.4008, 0.3843, 0.6695], ["O", 0.1084, 0.104, 0.3601], ["Zn", 0.4564, 0.5529, 0.0577], ["Si", 0.0356, 0.1262, 0.9766], ["Zn", 0.5715, 0.7264, 0.2385], ["O", 0.1131, 0.3042, 0.236], ["O", 0.7428, 0.2051, 0.0444], ["Zn", 0.1307, 0.0187, 0.2181], ["Zn", 0.4368, 0.5239, 0.7538], ["Zn", 0.4959, 0.7359, 0.6809], ["O", 0.277, 0.0064, 0.7522], ["Si", 0.7541, 0.4814, 0.4291], ["Si", 0.6839, 0.5535, 0.6715], ["Zn", 0.8573, 0.537, 0.872], ["O", 0.8183, 0.1655, 0.844], ["O", 0.0162, 0.7874, 0.9635], ["Zn", 0.644, 0.4127, 0.8949], ["O", 0.8123, 0.5225, 0.7064], ["Zn", 0.8973, 0.6692, 0.6305], ["O", 0.7123, 0.6668, 0.1613], ["O", 0.5245, 0.0562, 0.4424], ["O", 0.0111, 0.536, 0.9157], ["Si", 0.6135, 0.9513, 0.7695], ["Si", 0.464, 0.1957, 0.1558], ["O", 0.0859, 0.653, 0.4149], ["O", 0.8478, 0.1945, 0.322], ["O", 0.6102, 0.7377, 0.3949], ["Si", 0.3641, 0.5681, 0.3068], ["Si", 0.5669, 0.0938, 0.5655], ["O", 0.375, 0.2024, 0.8639], ["Zn", 0.2529, 0.8175, 0.0478], ["Zn", 0.0494, 0.3778, 0.9076], ["O", 0.3942, 0.6775, 0.8278], ["O", 0.0844, 0.1319, 0.8487], ["O", 0.7411, 0.9228, 0.8054], ["O", 0.6744, 0.4334, 0.3353], ["O", 0.6282, 0.49, 0.0513], ["O", 0.1966, 0.259, 0.6732], ["Zn", 0.3834, 0.135, 0.3918], ["Zn", 0.0928, 0.545, 0.2769], ["O", 0.5489, 0.6922, 0.0237], ["Zn", 0.5467, 0.6141, 0.4673], ["O", 0.443, 0.5024, 0.3958], ["Zn", 0.2325, 0.4148, 0.6739], ["Si", 0.135, 0.0282, 0.4702], ["O", 0.5766, 0.2569, 0.2011], ["Zn", 0.7625, 0.7514, 0.4391], ["Zn", 0.982, 0.8959, 0.0666], ["Zn", 0.8701, 0.0112, 0.8362], ["O", 0.5533, 0.0425, 0.8458], ["Zn", 0.2064, 0.3519, 0.3567], ["O", 0.1299, 0.1155, 0.0723], ["O", 0.8187, 0.5924, 0.3931], ["Si", 0.005, 0.7916, 0.826], ["Si", 0.8295, 0.2507, 0.9505], ["O", 0.276, 0.0456, 0.4919], ["Zn", 0.0354, 0.2231, 0.6658], ["Zn", 0.1955, 0.2664, 0.1105], ["Zn", 0.8121, 0.228, 0.4748], ["O", 0.2233, 0.5288, 0.5449], ["O", 0.5518, 0.8333, 0.7933], ["O", 0.2191, 0.6677, 0.0318], ["O", 0.0751, 0.4361, 0.4171], ["Zn", 0.0727, 0.5521, 0.7607], ["Zn", 0.3025, 0.1874, 0.5848], ["O", 0.9631, 0.2468, 0.991], ["Zn", 0.7293, 0.1699, 0.2105], ["O", 0.1932, 0.3291, 0.9587], ["O", 0.4487, 0.6016, 0.2053], ["O", 0.3384, 0.7925, 0.6209], ["O", 0.4134, 0.4729, 0.9316], ["O", 0.4114, 0.1031, 0.2414], ["Zn", 0.2625, 0.7193, 0.7463], ["O", 0.9937, 0.9186, 0.7816], ["O", 0.109, 0.7297, 0.7681], ["O", 0.3336, 0.6891, 0.367], ["Si", 0.6669, 0.6266, 0.0414], ["O", 0.026, 0.38, 0.7462], ["O", 0.3674, 0.285, 0.1221], ["Zn", 0.7423, 0.2218, 0.7119], ["Zn", 0.3145, 0.944, 0.6121], ["Zn", 0.362, 0.3278, 0.965], ["O", 0.8346, 0.3906, 0.4845], ["O", 0.3725, 0.9067, 0.9791], ["Zn", 0.3138, 0.6628, 0.5275], ["Zn", 0.0569, 0.6359, 0.0353], ["O", 0.2339, 0.538, 0.7743], ["O", 0.8972, 0.718, 0.7899], ["O", 0.7033, 0.0147, 0.2447]]}, "structure_after_r2scan": {"lattice_angstrom": [[11.992, 0.05, -0.123], [0.05, 12.096, 0.019], [-0.123, 0.019, 11.914]], "sites_fractional": [["Zn", 0.11, 0.0145, 0.7317], ["O", 0.4588, 0.1542, 0.6296], ["Zn", 0.4642, 0.7831, 0.9082], ["Zn", 0.4143, 0.9685, 0.1077], ["O", 0.2506, 0.5007, 0.26], ["O", 0.614, 0.494, 0.7625], ["Si", 0.0974, 0.5497, 0.4968], ["O", 0.8757, 0.7876, 0.5543], ["O", 0.8655, 0.8089, 0.3313], ["O", 0.8741, 0.2421, 0.6299], ["Zn", 0.2907, 0.5636, 0.9179], ["Zn", 0.8646, 0.6705, 0.2468], ["Zn", 0.4029, 0.3917, 0.5072], ["O", 0.6634, 0.1973, 0.5635], ["O", 0.9428, 0.0233, 0.9811], ["O", 0.6104, 0.2696, 0.832], ["Zn", 0.3334, 0.815, 0.2671], ["Zn", 0.6059, 0.1526, 0.9515], ["O", 0.4967, 0.108, 0.0619], ["O", 0.9825, 0.9467, 0.202], ["Zn", 0.9899, 0.2211, 0.2949], ["Zn", 0.8365, 0.9468, 0.2623], ["Zn", 0.9048, 0.4076, 0.6324], ["O", 0.7542, 0.6407, 0.941], ["Zn", 0.3792, 0.0306, 0.8513], ["Zn", 0.2096, 0.2332, 0.8352], ["Zn", 0.4706, 0.2638, 0.7509], ["O", 0.1174, 0.9039, 0.4811], ["O", 0.6744, 0.6918, 0.6887], ["O", 0.4823, 0.8677, 0.2256], ["Zn", 0.6183, 0.4152, 0.2019], ["Zn", 0.5603, 0.988, 0.309], ["O", 0.6848, 0.5251, 0.5443], ["O", 0.0687, 0.0909, 0.5839], ["Zn", 0.7525, 0.7558, 0.8176], ["O", 0.3164, 0.2815, 0.4348], ["O", 0.623, 0.0015, 0.6451], ["O", 0.9979, 0.6256, 0.1725], ["O", 0.2495, 0.9068, 0.1672], ["Zn", 0.9947, 0.8003, 0.4444], ["O", 0.4677, 0.6054, 0.5902], ["O", 0.0144, 0.5492, 0.6055], ["O", 0.8038, 0.3756, 0.9213], ["O", 0.4088, 0.3896, 0.6673], ["O", 0.0908, 0.092, 0.3525], ["Zn", 0.4607, 0.5559, 0.0507], ["Si", 0.0334, 0.1208, 0.9771], ["Zn", 0.5797, 0.7353, 0.2427], ["O", 0.1053, 0.2995, 0.2351], ["O", 0.7404, 0.2015, 0.0454], ["Zn", 0.1285, 0.0102, 0.2137], ["Zn", 0.4531, 0.5271, 0.7432], ["Zn", 0.5017, 0.7408, 0.6611], ["O", 0.2703, 0.0094, 0.7228], ["Si", 0.7631, 0.4903, 0.4299], ["Si", 0.6935, 0.5598, 0.6781], ["Zn", 0.8578, 0.5291, 0.8854], ["O", 0.8132, 0.1618, 0.8439], ["O", 0.0595, 0.7998, 0.9589], ["Zn", 0.638, 0.4122, 0.9034], ["O", 0.8231, 0.5303, 0.7157], ["Zn", 0.9084, 0.6692, 0.6438], ["O", 0.7138, 0.6777, 0.1636], ["O", 0.5211, 0.0569, 0.4496], ["O", 0.0137, 0.5332, 0.9232], ["Si", 0.61, 0.9538, 0.7717], ["Si", 0.4645, 0.1914, 0.1643], ["O", 0.0889, 0.6639, 0.4256], ["O", 0.8417, 0.1968, 0.3245], ["O", 0.6104, 0.7307, 0.401], ["Si", 0.3634, 0.5641, 0.2954], ["Si", 0.568, 0.1024, 0.5686], ["O", 0.3661, 0.197, 0.8615], ["Zn", 0.2408, 0.8163, 0.0251], ["Zn", 0.0436, 0.3738, 0.9211], ["O", 0.3987, 0.6629, 0.8225], ["O", 0.0843, 0.1311, 0.8508], ["O", 0.732, 0.9151, 0.8229], ["O", 0.6657, 0.456, 0.3429], ["O", 0.6356, 0.4948, 0.0572], ["O", 0.1978, 0.2615, 0.6737], ["Zn", 0.3765, 0.1394, 0.402], ["Zn", 0.096, 0.5626, 0.2787], ["O", 0.5517, 0.6925, 0.0139], ["Zn", 0.5544, 0.5934, 0.4517], ["O", 0.4344, 0.4964, 0.3922], ["Zn", 0.2438, 0.4124, 0.6678], ["Si", 0.1248, 0.038, 0.4723], ["O", 0.5753, 0.2613, 0.2035], ["Zn", 0.7619, 0.7508, 0.4474], ["Zn", 0.9892, 0.8896, 0.0635], ["Zn", 0.863, 0.0067, 0.8366], ["O", 0.5479, 0.0407, 0.8509], ["Zn", 0.202, 0.3579, 0.3503], ["O", 0.1292, 0.1104, 0.0739], ["O", 0.8299, 0.5971, 0.3917], ["Si", 0.0215, 0.7982, 0.8224], ["Si", 0.8256, 0.246, 0.9514], ["O", 0.2649, 0.0506, 0.4889], ["Zn", 0.0319, 0.2315, 0.6676], ["Zn", 0.1945, 0.2596, 0.1158], ["Zn", 0.8052, 0.2333, 0.4766], ["O", 0.2257, 0.529, 0.546], ["O", 0.5291, 0.8478, 0.7721], ["O", 0.2347, 0.6588, 0.0299], ["O", 0.076, 0.4504, 0.408], ["Zn", 0.0694, 0.5349, 0.7659], ["Zn", 0.2963, 0.1477, 0.6229], ["O", 0.9601, 0.2398, 0.9935], ["Zn", 0.7263, 0.1701, 0.21], ["O", 0.1932, 0.3316, 0.9666], ["O", 0.4559, 0.5942, 0.2017], ["O", 0.3343, 0.7783, 0.6113], ["O", 0.4247, 0.459, 0.9334], ["O", 0.4214, 0.0991, 0.2536], ["Zn", 0.2652, 0.6961, 0.7342], ["O", 0.9918, 0.9228, 0.7785], ["O", 0.1174, 0.7406, 0.7524], ["O", 0.3322, 0.6855, 0.3523], ["Si", 0.67, 0.6301, 0.0442], ["O", 0.0177, 0.3738, 0.7574], ["O", 0.3629, 0.2749, 0.1282], ["Zn", 0.7344, 0.228, 0.7138], ["Zn", 0.2651, 0.911, 0.5853], ["Zn", 0.3642, 0.3195, 0.9707], ["O", 0.8419, 0.3934, 0.4778], ["O", 0.3651, 0.9023, 0.9616], ["Zn", 0.3252, 0.6519, 0.5134], ["Zn", 0.0736, 0.6335, 0.0355], ["O", 0.2277, 0.5303, 0.7749], ["O", 0.9114, 0.7228, 0.8053], ["O", 0.6991, 0.0168, 0.2429]]}, "run_times": ["r²SCAN and HSE06 on the channel's crystal in our DFT code (4 atoms): 11 s on 16 vCPUs (Intel Xeon).", "melt, quench and vibrations of the glass with PET-MAD, 6 runs (132 atoms): 2,754 to 3,947 s each on 4 vCPUs (AMD EPYC).", "r²SCAN relaxation of the glass in our DFT code, 6 runs (132 atoms): 155 to 936 s each on 16 vCPUs (AMD EPYC, Intel Xeon).", "levels of the glass in our DFT code, once with HSE06 and twice with dielectric-dependent PBE0, 6 runs (132 atoms): 481 to 1,036 s each on 16 vCPUs (AMD EPYC, Intel Xeon).", "melt and quench of the insulator on the channel with PET-MAD, 10 runs (320 atoms): 1,332 to 3,681 s each on 16 vCPUs (AMD EPYC).", "r²SCAN relaxation of the stack in our DFT code, 10 runs (410 atoms): 461 to 967 s each on 16 vCPUs (AMD EPYC, Intel Xeon)."]}